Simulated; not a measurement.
{"formula": "RbSe2IO8", "space_group": "C2/m", "property": "effective masses", "method": {"name": "r²SCAN without spin–orbit coupling or phonons, as the bare bands' conductivity masses, averaged over each edge's carriers at 300 K", "program": "The DFT code and BoltzTraP2 26.3.1", "known_error": "We have no test on bands as narrow as its holes', whose masses depend strongly on the functional, and whose real carriers often hop as small polarons, while in our tests the electrons' masses of 12 semiconductors were 8% off HSE06's."}, "notes": ["A carrier's mass is the harmonic mean over directions.", "The distance to the next band is the least at one k-point, among the states within 0.1 eV of the edge.", "Spin–orbit coupling on its heavy atoms can change the masses markedly.", "Values are capped at 50 mₑ. A heavier mass is only rough, and the interpolation's noise can make it far too light.", "Coordinates of k are in the reciprocal axes of the conventional cell.", "The remaining notes are on the crystal's structure and ground state.", "The gap in r²SCAN is typically 20 to 30% too narrow, by our tests."], "caution": "Some of these results are doubtful; see the notes after them.", "values": {"electron_mass_mₑ": 0.78, "electron_masses_by_direction_mₑ": {"along b": 0.3, "at 15° from the normal to the bc plane": 2.0, "at 15° from c": 20}, "electron_density_of_states_mass_mₑ": 2.6, "effective_density_of_conduction_states_at_300_K_per_cm3": 1.1e+20, "conduction_bottom_at": "near k = (0.34, 0, 0.26)", "distance_to_the_next_conduction_band_eV": 1.2, "hole_mass_mₑ": 6.3, "hole_masses_by_direction_mₑ": {"along b": 3.6, "at 4° from a": 5.4, "at 4° from the normal to the ab plane": "over 50"}, "hole_density_of_states_mass_mₑ": 13, "effective_density_of_valence_states_at_300_K_per_cm3": 1.1e+21, "valence_top_at": "near k = (0.12, 0.62, −0.26)", "distance_to_the_next_valence_band_eV": 0.48}, "structure": {"cell": {"a": 11.367, "b": 5.458, "c": 7.366, "beta": 117.61}, "sites": [["Rb", "2a", 0, 0, 0], ["Se", "4i", 0.2061, 0, 0.67], ["I", "2d", 0, 0.5, 0.5], ["O", "4i", 0.1749, 0, 0.4328], ["O", "4i", 0.358, 0, 0.8452], ["O", "8j", 0.1253, 0.2366, 0.7187]], "relaxed_in": "r²SCAN", "starting_structure": "a calculated one from the Alexandria database"}, "ground_state": {"method": "r²SCAN", "program": "dft", "energy_above_hull_meV_per_atom": 30, "magnetic_order": "none"}, "notes_on_the_results": {"notes": ["Holes, whose edge lies at a point near k = (0.12, 0.62, −0.26): 3.62 mₑ along b, 5.38 at 4° from a and 60 at 4° from the normal to the ab plane, with a harmonic mean of 6.27. Their density-of-states mass, with all bands and valleys, is 12.7 mₑ. At the edge's own wavevector, the next band lies 0.60 eV lower. Among the states within 0.1 eV of the edge, that vertical distance falls to about 0.48 eV.", "HSE06 puts the conduction bottom at zone-boundary point k = (0, 0, 0.5), so the electrons' masses may differ from these."]}, "run_times": {"this_property": ["r²SCAN single point with band energies, 3 runs (12 atoms, 48 k-points): from 8 s (bands at 2 k-points) to 15 s (bands at 72 k-points) on 4 vCPUs (Intel Xeon), summing to 36 s.", "r²SCAN single point with band energies, 4 runs (12 atoms, 48 k-points): from 11 s (bands at 286 k-points) to 16 s (bands at 320 k-points) on 16 vCPUs (Intel Xeon), summing to 53 s.", "BoltzTraP2, band interpolation and Boltzmann transport (12 atoms, 2 bands, 608 irreducible k-points): 23 s on 4 vCPUs (Intel Xeon).", "Together these used 18 vCPU-minutes."]}}